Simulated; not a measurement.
{"material": "amorphous Ge₂₂As₁₉Se₃₁Te₂₈", "nominal_atomic_percent": {"As": 19.0, "Ge": 22.0, "Se": 31.0, "Te": 28.0}, "how_its_cells_were_made": "A learned potential (a NEP) cooled 6 melts of about 100 atoms (starting temperature 1200 K) at 0.7 K/ps, under 0.3 GPa, and another, PET-MAD, annealed them. VASP, in r²SCAN+rVV10 without spin, then relaxed each glass's atoms and volume at 0 K. The melts were cooled under a load, which was chosen to bring six trial glasses near their measured densities. So fast a quench leaves more disorder than a real glass has, and the composition may really crystallise or unmix.", "cell": "Number 4 of 6. One cell's values scatter about the glass's.", "atoms_in_the_cell": {"As": 20, "Ge": 23, "Se": 32, "Te": 29}, "structure": {"method": "A learned potential's quench, last relaxed in r²SCAN+rVV10 by our DFT code.", "cubic_cell_side_angstrom": 14.9, "positions_angstrom": {"As": [[6.8, 13.44, 4.33], [0.78, 11.0, 10.06], [10.09, 4.39, 10.64], [5.84, 10.65, 11.07], [1.57, 10.86, 13.92], [11.83, 5.34, 2.26], [12.31, 5.16, 13.77], [8.64, 1.41, 11.33], [6.96, 9.57, 13.02], [13.27, 13.56, 9.59], [10.42, 14.1, 5.45], [5.19, 13.02, 13.58], [0.78, 0.15, 11.09], [0.12, 2.44, 14.6], [4.25, 12.1, 6.26], [10.08, 14.31, 14.73], [7.14, 3.01, 2.83], [5.72, 10.88, 14.73], [4.7, 12.24, 3.79], [4.73, 1.67, 12.53]], "Ge": [[14.08, 6.81, 8.11], [10.98, 11.92, 6.6], [2.83, 12.71, 12.85], [6.32, 8.93, 8.05], [1.56, 5.51, 5.86], [2.65, 8.98, 6.55], [1.88, 7.72, 2.31], [13.75, 1.73, 11.55], [4.98, 14.33, 0.81], [13.77, 12.58, 4.3], [7.5, 1.62, 6.07], [10.87, 8.56, 7.86], [13.75, 9.84, 1.88], [8.12, 13.24, 13.5], [9.38, 6.74, 8.61], [12.4, 5.03, 11.32], [6.9, 10.32, 2.32], [12.78, 2.29, 3.54], [14.15, 13.93, 1.26], [8.49, 6.65, 1.88], [3.56, 9.65, 14.85], [4.79, 3.85, 6.05], [10.74, 9.31, 1.36]], "Se": [[13.16, 11.16, 6.09], [7.83, 14.08, 11.18], [1.1, 8.11, 8.4], [11.13, 3.05, 1.84], [0.19, 8.25, 0.72], [14.79, 4.67, 7.34], [1.99, 11.36, 6.44], [8.91, 10.97, 12.9], [3.4, 9.53, 2.33], [3.03, 2.28, 5.7], [12.17, 8.67, 3.19], [8.96, 2.62, 4.48], [0.42, 11.23, 3.05], [1.72, 14.81, 13.3], [9.82, 7.54, 0.1], [9.58, 9.97, 6.41], [12.47, 7.45, 6.49], [13.38, 4.72, 3.97], [9.07, 6.57, 10.96], [3.69, 5.81, 6.95], [6.52, 7.9, 2.11], [12.0, 0.54, 10.37], [10.44, 4.63, 8.27], [14.12, 3.73, 10.37], [14.72, 1.5, 1.93], [5.69, 0.55, 4.98], [13.25, 7.1, 10.37], [12.17, 13.42, 2.79], [12.37, 10.46, 0.02], [7.87, 4.48, 1.04], [6.33, 3.0, 7.66], [9.23, 10.92, 2.15]], "Te": [[10.93, 12.32, 9.26], [12.42, 2.42, 13.81], [0.79, 7.79, 4.74], [7.3, 6.74, 7.08], [2.88, 4.09, 9.97], [5.62, 9.87, 5.73], [12.48, 0.34, 6.67], [1.63, 3.65, 4.07], [3.04, 3.67, 12.68], [8.95, 14.9, 7.52], [9.11, 1.67, 13.92], [4.77, 1.95, 0.27], [0.01, 14.66, 5.39], [2.87, 12.59, 10.23], [12.58, 14.23, 13.94], [14.77, 5.06, 14.71], [12.03, 9.73, 9.89], [1.47, 9.22, 11.87], [2.55, 1.37, 9.53], [3.19, 14.1, 2.71], [7.35, 13.89, 1.82], [5.78, 4.95, 3.96], [4.45, 8.72, 9.85], [3.64, 7.21, 13.86], [13.97, 12.13, 11.75], [3.13, 5.69, 1.27], [9.95, 6.26, 3.95], [6.65, 3.16, 11.57], [7.94, 10.35, 9.47]]}}, "density": {"method": "The volume that VASP's r²SCAN+rVV10 gave after the learned potential's quench.", "known_error": "It was about 4% under the measured density in 32 chalcogenide glasses and films.", "g_per_cm3": 4.72}, "thermal_conductivity": {"method": "Calculated by the harmonic theory of Allen and Feldman, in r²SCAN+rVV10 without spin, by our plane-wave PAW DFT code. That relaxed the cell's atoms again at its volume, to 0.003 eV/Å, and found its force constants by perturbation theory, at 300 eV and Γ. They were interpolated to 4×4×4 wavevectors, with the long-ranged forces of the Born charges. A mode's diffusivity sums its couplings to the others by the heat flux, and we gave that sum's delta function a Gaussian's standard deviation of 0.34 meV, which is four spacings of the lower half of the modes. The modes have Bose–Einstein statistics, and the structure is frozen at every temperature. Anharmonicity, the long free paths of sound waves, any electrons' heat and a film's interfaces are left out.", "known_error": "It usually reads low, and it failed its check on changes. For about 35 chalcogenide glasses and films at room temperature, it gave a median of about 0.75 of the measured value, and 0.6 to 1.15 for eight in ten. Most bulk selenides read about 0.7, as did Ge₂Sb₂Te₅, the best-measured film, while one laboratory's films and two Te-rich glasses mostly read high. It followed the changes among bulk Ge–Ga–Se glasses, but among like tellurides it did worse than assuming none. Other temperatures are unchecked, and many such glasses soften or crystallise below 600 K.", "at_300_k_w_per_m_k": 0.125, "along_x_y_and_z_at_300_k_w_per_m_k": [0.129, 0.141, 0.104], "by_temperature_w_per_m_k": {"100 K": 0.115, "150 K": 0.121, "200 K": 0.123, "250 K": 0.124, "300 K": 0.125, "400 K": 0.126, "500 K": 0.126, "600 K": 0.126}}, "dielectric_response": {"method": "Perturbation theory in r²SCAN+rVV10 by our DFT code, on one shifted k-point, with the ions' part from the harmonic modes at Γ. One soft mode can dominate that part in a cell.", "known_error": "These weren't checked against measurements, and defect levels in a quenched cell's gap can inflate them. In 99 chalcogenide cells the electronic constant was a median 6% above that of a method in VASP, and the static one 9%.", "electronic_dielectric_constant": 10.3, "static_dielectric_constant": 14.9, "mean_born_charges_e": {"As": 0.71, "Ge": 2.21, "Se": -1.58, "Te": -0.5}}, "run_times": ["r²SCAN+rVV10 relaxation, perturbation theory with a field and Allen–Feldman sums in our DFT code (104 atoms): 3,109 s on 16 vCPUs (AMD EPYC)."]}